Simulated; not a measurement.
{"formula": "FeRhPt2", "space_group": "P4/mmm", "property": "electric field gradients and quadrupole couplings", "method": {"name": "r²SCAN", "program": "dft", "known_error": "These runs use the DFT code's usual PAW data, as the ground state did."}, "notes": ["The gradients are for atoms at rest. Vzz is the tensor's principal value of largest size.", "Spin–orbit coupling is left out, which can move the gradients at and beside Pt. In our tests it moved some heavy elements' by next to nothing, and Bi's in Bi₂Se₃ by over half.", "We haven't compared a gradient at Pt with measurement, so the known error doesn't cover it.", "The gradients are those of the magnetic state, whose order, uneven filling of the orbitals or slight distortion can give a site a gradient or an asymmetry that the structure's symmetry forbids. Where it makes a site's atoms differ, the largest is given.", "The remaining notes are on the crystal's structure and ground state.", "r²SCAN can give a metal moments that are too large, or that the real one lacks, and can choose the wrong order."], "caution": "Some of these results are doubtful; see the notes after them.", "values": {"sites": {"Fe": {"Vzz_1e21_V_per_m2": 1.42, "asymmetry": 0.0}, "Rh": {"Vzz_1e21_V_per_m2": -1.07, "asymmetry": 0.0}, "Pt": {"Vzz_1e21_V_per_m2": -4.62, "asymmetry": 0.15, "Vzz_axis": "at right angles to c"}}}, "structure": {"cell": {"a": 3.828, "c": 3.899}, "sites": [["Fe", "1a", 0, 0, 0], ["Rh", "1c", 0.5, 0.5, 0], ["Pt", "2e", 0, 0.5, 0.5]], "relaxed_in": "r²SCAN", "starting_structure": "a calculated one from the Open Quantum Materials Database"}, "ground_state": {"method": "r²SCAN", "program": "dft", "energy_above_hull_meV_per_atom": 0, "magnetic_order": "ferromagnetic"}, "notes_on_the_results": {"notes": ["Among the atoms of Pt, Vzz lies along 2 different directions.", "By Löwdin's projections in the DFT code, Pt's d orbitals hold 8.96 electrons, and dxy + dx²−y² − (dxz + dyz)/2 − dz² is +0.06, with z along the axis of Vzz. These counts move charge from anions to cations, so they compare only between sites with like neighbours, and to about 0.03 electron. A positive imbalance makes Vzz more positive, but uneven p orbitals, which aren't counted, often outweigh it.", "The gradient at Pt is what is left of large parts that cancel.", "At Fe and Rh, a coarser mesh of k-points may change the gradient by up to a quarter, or by 0.04 × 10²¹ V/m² where it is small."]}, "run_times": {"this_property": ["r²SCAN single point with electric field gradients (4 atoms, 17,640 k-points, spin-polarised): 76 s on 16 vCPUs (Intel Xeon).", "r²SCAN single point with electric field gradients on a coarser k-mesh as a check (4 atoms, 6,750 k-points, spin-polarised): 82 s on 4 vCPUs (Intel Xeon).", "r²SCAN single point (4 atoms, 3,456 k-points, spin-polarised): 81 s on 4 vCPUs (AMD EPYC).", "Together these used 31 vCPU-minutes."]}}